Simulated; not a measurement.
{"formula": "AlTaO4", "space_group": "C2/m", "property": "core-level shift in X-ray photoemission", "of": {"line": "O 1s", "reference": "IrO₂, in space group 136"}, "method": {"name": "r²SCAN without spin–orbit coupling, with a core electron taken out of one atom in a supercell of 72 atoms, and the valence electrons relaxed (ΔSCF). Our own script subtracts the reference crystal's result", "program": "VASP 6.6.1, with our DFT code and pydefect 0.10.1 for a charged supercell's images", "known_error": "In our tests on 16 lines of oxides with a gap, 11 shifts were 0.4 to 1.5 eV above the measured ones, by 1.1 on average, and the others, which were Ti's and those of the narrow-gap Bi₂O₂Se, were up to 0.8 below them."}, "notes": ["The hole leaves the supercell charged. The screening part includes a correction of +0.59 eV for its periodic images, with the electrons' permittivity of 3.4 to 3.8 that our DFT code gives in r²SCAN.", "Counted from the valence band's top, as the known error's measurements of such crystals are too, a shift tells as much of that top as of the atom's charge. Counted from the Fermi level, as most spectra are, the line would lie higher by up to that top's real distance from the conduction band. The top is r²SCAN's, whose error differs between kinds of state, so a small shift between two crystals with unlike tops may be the functional's.", "The sites of O are numbered as the structure lists them, and a value without a site is the mean over its atoms.", "A positive shift is a higher binding energy than the reference's. The initial-state part is from the level's depth in the ground state, and the screening part is positive where the hole is screened less well than in the reference. Satellites, vibrations and surfaces are left out.", "The level's depth is from the crystal's own cell, and the screening part from two runs of the supercell with the same settings, with the hole and without. There the hole's atom is a species of its own, and the others may have softer PAW files.", "The reference was calculated at its measured structure.", "The remaining notes are on the crystal's structure and ground state.", "A real form can lie above another if it is made at high pressure or temperature. DFT can also misrank two forms, as r²SCAN puts rutile above anatase, and hcp Co above bcc.", "In a wide-gap oxide of Ti, V, Nb, Ta, Mo or W, the gap in r²SCAN is typically 0 to 15% below the measured edge of absorption, by our tests."], "structure": {"cell": {"a": 12.13, "b": 3.778, "c": 6.457, "beta": 107.69}, "sites": [["Al", "4i", 0.201, 0, 0.3208], ["Ta", "4i", 0.1057, 0, 0.7335], ["O", "4i", 0.0576, 0, 0.3646], ["O", "4i", 0.1414, 0, 0.0261], ["O", "4i", 0.2623, 0, 0.642], ["O", "4i", 0.3585, 0, 0.2975]], "relaxed_in": "r²SCAN", "starting_structure": "a measured one from the Crystallography Open Database"}, "values": {"binding_energy_from_the_valence_band_top_eV": 528.26, "binding_energy_shift_eV": -1.74, "initial_state_part_eV": -3.75, "screening_part_eV": 2.01, "binding_energy_from_the_valence_band_top_by_site_eV": {"O1": 528.33, "O2": 527.96, "O3": 528.24, "O4": 528.51}, "binding_energy_shift_by_site_eV": {"O1": -1.67, "O2": -2.04, "O3": -1.76, "O4": -1.49}, "initial_state_part_by_site_eV": {"O1": -3.63, "O2": -3.93, "O3": -3.97, "O4": -3.48}, "screening_part_by_site_eV": {"O1": 1.96, "O2": 1.88, "O3": 2.21, "O4": 1.99}, "counted_from": "the valence band's top", "reference_counted_from": "the Fermi level"}, "ground_state": {"method": "r²SCAN", "program": "our DFT code", "energy_above_hull_meV_per_atom": 7, "magnetic_order": "none"}, "notes_on_the_results": {"notes": ["The remaining notes are on the crystal's structure and ground state.", "The crystal lies 7 meV per atom above another structure of this formula, a measured one (COD 9004254) in space group Pbcn."]}, "run_times": {"this_property": ["Our DFT code, r²SCAN DFPT permittivity and Born charges with their ground state (12 atoms, 72 k-points, 288-point k-mesh for the field's response in a reduced basis): 2.4 min on 16 vCPUs (Intel Xeon).", "pydefect, image-charge correction: 2 s on 4 vCPUs (Intel Xeon).", "Its runs, timed or not, include those on its reference."]}}